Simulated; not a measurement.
{"formula": "Bi4Ge3O12", "space_group": "I-43d", "property": "point defect", "of": {"defect": "Ni on Ge's site"}, "method": {"name": "r²SCAN supercell at one k-point, searched from several starting structures in PBEsol, relaxed in VASP, given its energies by single points in our DFT code, corrected for its size, and set against HSE06's band edges", "program": "VASP 6.6.1 for the supercells' structures, with our DFT code for their energies, our DFT code for the band edges and the permittivity, and pydefect 0.10.1 for the correction", "known_error": "Twenty-nine levels of Ti to Cu, nearly all in tetrahedral semiconductors, were 0.2 eV from measured ones on average, but both in gaps of over 3.5 eV were 0.8 too high; formation energies were 0.5 eV off for Schottky and Frenkel pairs, nearly all in halides, and a like calculation of neutral oxygen vacancies was 0.8 eV off. All those tests but the oxygen vacancies' had VASP's energies for the supercells, and not our DFT code's. The cells weren't relaxed again in our DFT code, which would usually change the energies only slightly. A capture's relaxation and emission peak are more sensitive to that."}, "notes": ["Charges from +4 to −4 were calculated, in a supercell of 76 atoms whose images lie 10.5 Å apart. There, at one k-point, VASP relaxed 40 defect structures with PBEsol, and then, with r²SCAN, the best at each charge that the defect held. A relaxation stops, often at its first step in the second functional, once it is predicted to gain under 4 meV more in the first or 8 meV in the second, and that gain is counted. One that runs out of steps may have up to 50 meV left. The size correction (after Kumagai and Oba) uses a static permittivity of 15.5.", "The remaining notes are on the crystal's structure and ground state.", "With spin–orbit coupling a gap in r²SCAN is usually too narrow, so it needn't be nearer the real one than the gap without."], "caution": "Some of these results are doubtful; see the notes after them.", "values": {"host_band_gap_eV": 4.96, "stable_charges": [1, 0, -1, -2, -3, -4], "further_charges_may_be_stable": true, "transition_levels": [{"charges": "+1/0", "above_valence_band_eV": 0.71, "below_conduction_band_eV": 4.25}, {"charges": "0/-1", "above_valence_band_eV": 1.22, "below_conduction_band_eV": 3.74}, {"charges": "-1/-2", "above_valence_band_eV": 2.59, "below_conduction_band_eV": 2.37}, {"charges": "-2/-3", "above_valence_band_eV": 4.43, "below_conduction_band_eV": 0.53}, {"charges": "-3/-4", "above_valence_band_eV": 4.7, "below_conduction_band_eV": 0.26}], "formation_energy_with_fermi_level_at_valence_band_top_eV": {"+1": 1.49, "0": 2.19, "-1": 3.41, "-2": 6.0, "-3": 10.43, "-4": 15.13}, "formation_energy_with_fermi_level_in_mid_gap_eV": 0.93, "growth_for_these_energies": {"favours_the_defect": "most", "chemical_potentials_from_elements_at_0_K_eV": {"Ni": -1.25, "Ge": -3.59}, "in_equilibrium_with": ["O₂ gas at 1000 K and 1 bar", "solid Bi₁₂GeO₂₀ from the Materials Project", "solid Ni₂GeO₄ from the Materials Project"]}, "unpaired_electrons": {"+1": 5, "0": 4, "-1": 3, "-2": 2, "-3": 1, "-4": 0}, "capture_of_a_carrier": {"charge_before": -2, "captures": "hole", "zero_phonon_line_eV": 2.59, "relaxation_energy_eV": 0.94, "mean_phonon_energy_meV": 53, "huang_rhys_factor": 17.7, "classical_barrier_to_nonradiative_capture_eV": 0.72, "emission_peak_if_radiative_eV": 1.65, "emission_width_at_300_K_eV": 0.6}}, "structure": {"cell": {"a": 10.543}, "sites": [["Bi", "16c", 0.0865, 0.0865, 0.0865], ["Ge", "12a", 0.375, 0, 0.25], ["O", "48e", 0.0383, 0.1238, 0.6804]], "relaxed_in": "r²SCAN", "starting_structure": "a measured one from the Crystallography Open Database"}, "ground_state": {"method": "r²SCAN", "program": "our DFT code", "energy_above_hull_meV_per_atom": 0, "magnetic_order": "none"}, "notes_on_the_results": {"notes": ["Aligned by the mean electrostatic potential, HSE06's valence-band top lies 0.51 eV below r²SCAN's, and its conduction-band bottom 0.27 eV above r²SCAN's, whose gap is 4.17 eV with the supercell's settings. These values leave out spin–orbit coupling, which narrows the ground state's gap by 0.47 eV. Unless it is said below, a deep level stays put while those edges move, so its depth changes by that edge's shift.", "The formation energies and levels are from single points in our DFT code with r²SCAN, at the same k-point, on the structures that VASP relaxed: the perfect cell's and the defect's at charges of +4, +2, +1, 0, −1, −2, −3 and −4. The elements' energies are our DFT code's too, as the chemical potentials are. The structures, the spins, the orbitals that decide which states count and the relaxation that follows a capture are VASP's. So are r²SCAN's own gap and band edges above, and the energy by which the perfect crystal traps a carrier, which therefore compares only roughly with the energies here. Any other structure's energy is VASP's, plus the two codes' difference at the nearest of those charges.", "It isn't clear whether one of its orbitals shifts with a band edge from r²SCAN to HSE06, which leaves its level (+2/+1) unsettled.", "At a charge of −2, with two unpaired electrons and 85% of the atoms' spin on one Ni, it has 4 O at 1.92 Å, where Ge had 4 O at 1.75 Å. At a charge of −3, with one unpaired electron and 82% of the atoms' spin on one Ni, it has 4 O at 1.96 to 2.09 Å, where Ge had 4 O at 1.75 Å, and one O atom has moved 0.9 Å off its site. At a charge of −1, with three unpaired electrons and 68% of the atoms' spin on one Ni, it has 4 O at 1.84 Å, where Ge had 4 O at 1.75 Å. At a charge of 0, with four unpaired electrons and 54% of the atoms' spin on one Ni, it has 4 O at 1.80 Å, where Ge had 4 O at 1.75 Å. At a charge of −4, it has 3 O at 1.91 to 2.03 Å, where Ge had 4 O at 1.75 Å, and lies 0.9 Å off the site, and one O atom has moved 1.4 Å off its site.", "At a charge of −2 the defect can capture a hole from the valence-band top, which frees 2.59 eV. The atoms then move, by 3.8 amu^½ Å in mass-weighted distance, and give 0.94 eV to phonons, so the emission peaks at 1.65 eV. Of that relaxation, 0.29 eV is the correction for the cell's size, mostly for the ions' polarisation beyond it. The motion and its forces are only those within the cell. By the forces that set off that motion, the phonons' mean energy is 53 meV, and so the Huang–Rhys factor is 18. That makes the band 0.53 eV wide at half its height in the cold, and 0.60 eV at 300 K. The two states' parabolas cross 0.72 eV up, which is the classical barrier to capture without light. Any error in HSE06's gap passes into these energies. Stiff modes rule the phonons' mean energy, so the Huang–Rhys factor is a lower bound. The hole is taken from its band's edge, though by this method it first traps itself in this crystal, by 0.36 eV, which would lower the zero-phonon line by as much. This isn't the light of a transition within Ni's own d or f shells, which wasn't calculated. In our tests in GaN, this method's emission peaks were 0.15 to 0.9 eV too low.", "Where Ni has a partly filled d or f shell, its levels are less sure, since r²SCAN misplaces such a shell. So near the conduction-band bottom, and at so high a charge, (−3/−4) may not lie in the gap at all, given the error of the correction for the cell's size.", "The energy at a charge of +2 turns on whether one of its orbitals shifts with a band edge from r²SCAN to HSE06, so neither that nor its levels are settled. Whether a charge more positive than +1 is stable isn't known, since that turns on an energy that this method can't give.", "These numbers aren't settled, and are only for information. With the Fermi level at the valence-band top, the formation energy came out at 2.76 eV at a charge of +4 and 1.32 eV at +2. Counted from the valence-band top, the runs put the level (+2/+1) at 0.16 eV.", "O₂ is taken as no richer than at 1000 K and 1 bar, and all else is at 0 K. With the Fermi level less than 1.96 eV below the conduction-band bottom its energy is below zero, so it would form until it had pushed the Fermi level back.", "The size correction reaches 1.7 eV, so the energy at a charge of −4 is less sure. The level (−3/−4) lies inside r²SCAN's own conduction band, and would leave the gap if it moved with that edge to HSE06's. By this method, the last electron at a charge of −3 and −4 is bound hardly more deeply, if at all, than one that traps itself in the perfect crystal, which gains 0.43 eV with its self-interaction avoided. So it may belong or pass to the host, and those charges may not be stable. Its structure at a charge of +1 isn't described here, and may differ by bonds that are broken or made. Only the nearest neighbours are listed, so longer bonds may be left out. In such a compound of Bi, HSE06's gap may be too wide as well as too narrow, and the levels' depths err with it. The edges' error also passes into the formation energies of charged states, and of those with a shallow or localised carrier.", "The remaining notes are on the crystal's structure and ground state.", "The ground state's band edges weren't searched for again with spin–orbit coupling, so its gap with that may be too wide.", "Without spin–orbit coupling, a wide gap in r²SCAN of an oxide of Bi is typically within about 10% of the measured edge of absorption."]}, "run_times": {"this_property": ["Our DFT code, HSE06 single point with band energies (38 atoms, 2×2×2 k-mesh, bands at 2 k-points): 2.6 min on 16 vCPUs (Intel Xeon).", "Our DFT code, r²SCAN single point with band energies (38 atoms, 32 k-points, bands at 4 k-points): 48 s on 4 vCPUs (Intel Xeon).", "Our DFT code, r²SCAN DFPT Γ-point phonons, permittivity and Born charges with their ground state (38 atoms, 3×3×3 k-mesh): 12 min on 16 vCPUs (Intel Xeon).", "pydefect, finite-size charge corrections, 50 runs: 1 to 4 s each on 4 vCPUs, summing to 1.8 min.", "Our DFT code, r²SCAN single point, 9 runs (76 atoms, 1 k-point): from 39 s to 9.5 min (spin-polarised, charged cell) on 4 vCPUs (Intel Xeon), summing to 47 min.", "Its runs, timed or not, include those on the perfect crystal, and any on an element, but not those behind its hull of competing phases."]}}